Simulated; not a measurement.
{"formula": "Rb2CuBr2Cl2", "space_group": "Cmce", "property": "lattice thermal conductivity", "of": {"temperature_K": 600}, "method": {"name": "the phonons' Boltzmann equation with three-phonon, four-phonon and isotope scattering but none by spins, and wave-like tunnelling between branches, on forces from r²SCAN+rVV10", "program": "The DFT code, phono3py 4.13 and FourPhonon 1.3, with our own scripts for the force constants", "known_error": "In our tests near 300 K, some in PBEsol, crystals that were too anharmonic for this method or had imaginary modes came out at 0.3 to 4 times the measured value."}, "notes": ["The forces are those of the antiferromagnetic state that was calculated, at 0 K. Heat that the spins carry is left out, and so is their scattering of phonons. That scattering would lower the lattice's part, above all where the spins are disordered. In our test at 300 K, MnF₂, MnO and MnTe, and NiO and Fe₂O₃ with a U, came out at 0.7 to 1.4 times their measured conductivities, but Cr₂O₃ at 3.4 times.", "Wavevectors q are in the reciprocal axes of the conventional cell.", "The remaining notes are on the crystal's structure and ground state.", "Without a U, the gap in r²SCAN+rVV10 of a compound with moments on an open d shell can be several times too narrow.", "r²SCAN+rVV10 can choose the wrong magnetic order, or give one to a crystal that really has none."], "caution": "Some of these results are doubtful; see the notes after them.", "structure": {"cell": {"a": 16.258, "b": 7.117, "c": 7.117}, "sites": [["Rb", "8d", 0.3657, 0, 0], ["Cu", "4a", 0, 0, 0], ["Br", "8d", 0.1555, 0, 0], ["Cl", "8f", 0, 0.2244, 0.2244]], "relaxed_in": "r²SCAN+rVV10", "starting_structure": "a measured one from the Crystallography Open Database"}, "values": {"conductivity_W_per_m_K": null}, "ground_state": {"method": "r²SCAN+rVV10", "program": "dft", "energy_above_hull_meV_per_atom": 0, "magnetic_order": "antiferromagnetic", "kind_of_order_is_decided_in_this_method": false}, "notes_on_the_results": {"notes": ["The conductivity isn't settled, since in displacements as large as thermal motion's at 600 K the cubic forces are 36.3% of the harmonic ones, and we trust force constants of the lattice at rest only up to 30%. The fitted force constants give no imaginary phonon.", "Its phonons' widths are on average 14.8% of their frequencies, where we trust this perturbation theory only up to 8%. Without four-phonon scattering, whose calculated rates are unsure once they are so high, the mean width would be 7.4%. The solution itself came to 0.44 W/(m K), as a mean over directions. That and the figures below may be far off, and count as no values. In our tests, crystals that were too anharmonic mostly came out at 0.4 to 0.9 times their measured conductivities, but CuI at 4 times. The force constants were fitted to the forces in 50 randomly displaced supercells, with Born charges found by perturbation theory with PBEsol+U, on the crystal as relaxed in that, with a U of 7 eV on Cu.", "By direction, the solution came to 0.33 W/(m K) along a, 0.49 along b and 0.50 along c.", "The heat capacity is 1.40 MJ/(m³ K). In displacements as large as classical thermal motion's, the cubic forces are 36% of the harmonic ones. The strongest bonds set that figure, which says little of a loosely held atom. Over all the modes, most of which carry little heat, the phonons' widths are on average 14.8% of their frequencies, and would be 7.4% without four-phonon scattering. Four-phonon collisions make 27% of the scattering of those that carry the heat.", "Half of the heat is carried by phonons below 28 cm⁻¹, and nine tenths below 64, in a spectrum that reaches 314 and whose widest gap runs from 268 to 306. Half is carried by free paths of over 4.9 nm, in modes that hold 1.3% of the heat capacity. Half is carried by phonons that are faster than 1.6 km/s, and half by those that live longer than 2.5 ps. These medians follow whichever modes still carry the heat, so more scattering can raise them.", "By frequency, in steps of 20 cm⁻¹ from zero, the shares of the heat are 28, 41, 20, 3, 2, 1 and 1%, with 4% above 140. By branch, counted from the lowest at each wavevector, the first 6 carry 31, 26, 23, 3, 3 and 1%, and the other 36 together 13%.", "These are the 8 modes with the largest shares of the heat on this mesh of 486 wavevectors, each with its number of equivalent wavevectors, its frequency, speed and lifetime, and their joint share: branch 3 at q = (1/3, 1/9, 1/9), ×8, 26 cm⁻¹, 2.4 km/s, 4.7 ps, 2.1%; branch 3 at q = (0, 1/9, 1/9), ×4, 22 cm⁻¹, 2.9 km/s, 6.0 ps, 2.0%; branch 1 at q = (1/3, 0, 1/9), ×4, 11 cm⁻¹, 1.6 km/s, 16 ps, 1.9%; branch 1 at q = (1/3, 0, 0), ×2, 6 cm⁻¹, 0.79 km/s, 95 ps, 1.8%; branch 3 at q = (1/3, 0, 1/9), ×4, 24 cm⁻¹, 2.8 km/s, 4.8 ps, 1.8%; branch 1 at q = (1/3, 1/9, 0), ×4, 11 cm⁻¹, 1.6 km/s, 15 ps, 1.7%; branch 3 at q = (1/3, 1/9, 0), ×4, 24 cm⁻¹, 2.8 km/s, 4.5 ps, 1.6%; branch 2 at q = (2/3, 1/9, 1/9), ×8, 23 cm⁻¹, 2.4 km/s, 4.2 ps, 1.6%. The modes nearest Γ also stand for the longer waves that the mesh misses, so their shares, and those of the lowest frequencies, depend on the mesh. The four-phonon rates are sampled at random, so the lifetime and share of a mode that is scattered mostly that way can be far off.", "It would be 34% higher without four-phonon scattering, the same with one isotope of each element, and 1% higher by relaxation times. Tunnelling between modes gives 32% of it, or 0.14 W/(m K), which is left out of the shares of the heat above. Our own correction for the longest sound waves, which phono3py's mesh samples poorly, gives 8% of the conductivity. In grains of 100 nm, whose walls scatter every phonon, it is 0.41 W/(m K), or 93% as much. That includes 0.14 W/(m K) of tunnelling, which was calculated again with the walls' scattering added to the modes' widths. Of the heat in those grains, tunnelling aside, half is carried below 31 cm⁻¹ and nine tenths below 68, and the lowest three branches carry 78%. With tunnelling, the conductivity within such a grain is 0.30 W/(m K) along a, 0.46 along b and 0.47 along c. Tunnelling isn't calculated again for the mean values without four-phonon scattering and with one isotope of each element, but is held at 0.14 W/(m K).", "By the fitted force constants, the lowest optical mode at Γ is 49 cm⁻¹, moving the atoms mostly along b, with 52% of its kinetic energy on Rb and 46% on Br; and the lowest mode of the waves that double the cell, at the zone-boundary point q = (1, 0, 0), is 12 cm⁻¹, with 36% of its kinetic energy on Rb, 35% on Br, 15% on Cl and 13% on Cu. Under 40 cm⁻¹ the fit can be off by tens of cm⁻¹, and can hide a weak instability. A mode can be low because its atoms are heavy, so these shares needn't show which atom is held most loosely.", "At 600 K its phonons are strongly damped. Heat then also shifts their frequencies, which is left out, and can change the value by a third or more.", "In its harmonic spectrum, by frozen waves, a mode at Γ or on the zone's boundary is too soft, beside the calculation's noise, to be sure of its frequency or that it's real.", "The remaining notes are on the crystal's structure and ground state.", "The magnetic order is undecided, since the lowest states are too close to rank with confidence.", "The gap depends on the order: in r²SCAN+rVV10 and on the same k-points, another state, with a net moment of 1.0 μB per formula unit, has a gap that is 0.06 eV narrower."]}, "run_times": {"this_property": ["Drawing of randomly displaced supercells: 2 s on 4 vCPUs (AMD EPYC).", "r²SCAN+rVV10 single point, 54 runs (spin-polarised): from 23 s (84 atoms, 2 k-points) to 3.4 min (140 atoms, 2×2×2 k-mesh) on 16 vCPUs, summing to 54 min.", "PBEsol+U single point, 2 runs (28 atoms, 18 k-points, spin-polarised): 29 to 42 s each on 4 vCPUs (AMD EPYC).", "PBEsol+U single point, 2 runs (28 atoms, spin-polarised): 20 s (60 k-points) and 27 s (64 k-points) on 16 vCPUs (AMD EPYC).", "PBEsol+U search for the lowest filling of the orbitals (28 atoms, 4 k-points, spin-polarised, light settings): 16 s on 4 vCPUs (AMD EPYC).", "PBEsol+U relaxation (28 atoms, 24 k-points, spin-polarised, 5 steps): 29 s on 16 vCPUs (AMD EPYC).", "PBEsol+U single point with band energies, 2 runs (28 atoms, 60 k-points, spin-polarised): 41 s (bands at 33 k-points) and 58 s (bands at 71 k-points) on 16 vCPUs (AMD EPYC).", "PBEsol+U DFPT permittivity and Born charges with their ground state (28 atoms, 60 k-points, further k-points of its own for the field's response, spin-polarised): 2.1 min on 16 vCPUs (AMD EPYC).", "phono3py and FourPhonon, phonon Boltzmann transport with three-phonon scattering and randomly sampled four-phonon processes, after a fit of force constants to given forces (14 atoms, 486 three-phonon q-points): 3.9 min on 16 vCPUs (AMD EPYC).", "Together these used 17 vCPU-hours."]}}